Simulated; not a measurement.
{"material": "amorphous SiO₂/largely crystalline HfO₂ with an oxide layer of 75% Nb and 25% La", "family": "dipole layers between amorphous silica and largely crystalline hafnia", "design": {"dopant": "Nb", "codopant": "La", "share": 25}, "added_cations_1e14_per_cm2": {"La": 1.81, "Nb": 5.44}, "method": "Learned potentials made this structure. NEP89 quenched the two films, and PET-MAD relaxed them, and then, with every mass set to 25 u, melted the middle of the stack at 5000 K, held it at 3200 K for 4.5 ps, cooled it to 1400 K in 9 ps and then to 100 K, and relaxed it. r²SCAN at 500 eV (PAW, Γ point, dipole correction) then relaxed it for up to 12 steps, towards 0.12 eV/Å. Atoms tagged 0 stayed where the potentials put them, and those tagged 2 moved as one body. The undoped stacks' and crystalline oxides' values were calculated beforehand in the DFT code, with the same PAW files. A threshold shift is the vacuum step of a blank, which is the same stack with a layer of HfO₂, less this stack's.", "check_against_measurements": "This method missed its check: for six elements, differences between mean shifts were 0.32 V off, where 0.25 was allowed and predicting no change gives 0.44. That supports a large change's direction, and not its size. The other quantities are unchecked. No measured shift was compared for Nb.", "limits": "There is no silicon channel, gate metal or fixed charge, and the layer was put at the interface by hand. The potentials have no explicit long-range electrostatics. PET-MAD's energies favour large dipoles more than r²SCAN's do, so it probably exaggerates differences between layers. The slab's free faces can set its gap. The melt's height is fixed by an assumed volume for each oxide, which the added thickness mostly repeats.", "note": "This is one small glass. Its step scatters from glass to glass by 0.6 to 1.2 V, depending on the layer, so only the mean of many is a prediction. A state's shares are as the DFT code divides it among the atoms, and another division would give other shares.", "zero_of_the_shifts": "The blank only adds HfO₂ to HfO₂, which should shift nothing, yet its vacuum step lies 0.26 ± 0.05 V from that of the stack with no layer, for an unknown cause. So the zero of these shifts is unsure by about that much, and those from the blank were mostly more negative than the measured ones. This layer's mean shift is negative from the blank and positive from the stack with no layer, so the calculation doesn't show which way it moves a threshold.", "threshold_shift_of_all_cells_V": {"mean": -0.256, "standard_error": 0.071, "cells": 127, "mean_from_the_stack_with_no_layer": 0.009}, "r2SCAN": {"vacuum_step_hafnia_less_silica_eV": -2.79, "slab_gap_eV": 0.401, "highest_filled_state_shares": {"O": 0.93, "Si": 0.07, "Hf": 0.0, "La": 0.0, "Nb": 0.0}, "lowest_empty_state_shares": {"O": 0.31, "Si": 0.0, "Hf": 0.04, "La": 0.01, "Nb": 0.64}, "threshold_shift_V": 1.088, "largest_force_left_eV_per_angstrom": 0.083, "dopants": {"La": {"effective_coordination_number": 5.97, "oxygen_bond_angstrom": 2.422, "share_of_its_oxygens_on_Si": 0.0, "share_of_its_oxygens_on_Hf": 0.82}, "Nb": {"effective_coordination_number": 4.57, "oxygen_bond_angstrom": 1.911, "share_of_its_oxygens_on_Si": 0.23, "share_of_its_oxygens_on_Hf": 0.62}}, "Si_O_Si_bridges": 44, "oxygens_on_one_Si": 8, "O_O_bonds": 0}, "structure_from_the_learned_potentials": {"cell_angstrom": [10.5, 10.5, 30.0], "elements": "O O O O O Si Si Si Si O Si Si O O O O O O O O Si Si O O Si Si O O O O Si O O Si Si O O Si O O Si Si Si Si O Si O O O O O O Si Si O O O Si O O O O O Si O O O O O Si O O Hf O Hf Hf Hf Hf O O O O O O O O O O O Hf O O O O O O O O O O O O O O Hf Hf Hf O O O O O Hf Hf Hf O O O O O Hf Hf Hf Hf Hf Hf O Hf O Hf Hf O O O O O Hf Hf O O Hf O O O O O O O O O O La O O O La O Nb Nb O Nb Nb O O O O Nb O Nb O", "tags": "01101001111001001110010101100011110000111111101110000111000000000011100122111121112121122122212112121221121221212121121212212222112211112122211211111111111111111111111111", "positions_angstrom": [[1.5, 6.109, 8.8], [10.052, 1.091, 12.465], [9.691, 9.144, 12.12], [9.453, 1.032, 5.473], [9.167, 6.581, 12.097], [4.208, 8.184, 6.478], [9.647, 2.476, 6.268], [8.288, 5.961, 10.858], [10.397, 7.694, 12.002], [3.375, 9.271, 10.459], [7.054, 3.786, 9.616], [3.072, 6.487, 8.666], [7.533, 4.379, 8.169], [8.979, 3.371, 13.356], [8.498, 3.562, 5.854], [2.8, 2.696, 7.792], [2.271, 1.756, 10.1], [0.605, 2.348, 14.46], [1.871, 6.601, 15.743], [9.347, 2.106, 7.831], [7.524, 4.675, 6.582], [10.356, 2.555, 13.023], [7.769, 8.031, 7.911], [0.836, 3.214, 11.918], [6.704, 9.218, 7.941], [0.102, 6.828, 9.148], [6.786, 6.614, 10.676], [3.265, 4.152, 5.707], [8.193, 6.123, 6.198], [9.105, 8.671, 5.671], [2.251, 2.416, 11.567], [6.357, 2.611, 12.278], [9.42, 0.37, 9.944], [6.564, 1.375, 11.228], [9.963, 10.041, 5.984], [0.976, 9.902, 5.465], [5.645, 8.907, 6.756], [2.952, 1.328, 8.656], [5.26, 0.481, 11.238], [3.364, 3.567, 11.839], [5.324, 5.813, 10.667], [2.27, 6.959, 14.164], [9.24, 0.075, 11.524], [4.004, 4.53, 12.971], [9.278, 6.034, 9.592], [2.338, 2.895, 6.235], [7.694, 0.389, 11.826], [3.96, 6.489, 10.094], [5.585, 4.411, 9.876], [3.351, 7.867, 7.831], [0.69, 3.065, 6.103], [9.98, 10.101, 7.606], [4.397, 5.188, 6.346], [4.66, 10.039, 10.019], [5.903, 9.176, 9.357], [5.145, 5.431, 12.259], [5.934, 4.643, 6.142], [2.359, 10.478, 6.08], [3.961, 5.355, 7.914], [3.424, 9.337, 5.658], [2.252, 0.192, 7.712], [2.692, 1.472, 5.485], [4.458, 0.77, 8.92], [8.807, 7.499, 6.804], [10.143, 7.243, 7.668], [4.354, 6.725, 5.731], [0.482, 7.693, 10.482], [7.993, 4.353, 10.86], [7.028, 2.169, 9.855], [9.003, 0.622, 8.388], [7.481, 0.161, 7.958], [1.031, 7.413, 13.176], [3.878, 5.04, 24.107], [5.028, 3.289, 24.531], [8.004, 8.64, 20.386], [5.433, 3.315, 19.324], [0.123, 6.88, 19.147], [7.873, 8.507, 16.958], [10.278, 3.299, 24.535], [1.679, 8.243, 18.742], [3.932, 3.353, 20.723], [3.882, 9.722, 17.244], [2.586, 3.297, 24.482], [1.356, 10.117, 15.392], [5.349, 5.04, 22.718], [1.414, 3.376, 20.768], [9.211, 6.973, 20.586], [5.348, 8.542, 22.715], [10.275, 10.298, 24.53], [5.445, 10.404, 18.704], [7.833, 10.296, 24.481], [7.875, 8.546, 22.524], [5.349, 1.544, 22.712], [6.775, 5.106, 18.808], [2.584, 10.294, 24.478], [7.404, 10.123, 18.161], [5.769, 0.921, 16.836], [2.628, 1.549, 22.523], [9.277, 10.161, 20.438], [2.626, 8.548, 22.518], [5.795, 3.557, 17.138], [5.025, 10.293, 24.528], [5.023, 6.791, 24.53], [6.926, 7.928, 18.685], [5.338, 6.787, 19.283], [1.214, 10.299, 23.005], [2.627, 1.704, 20.392], [7.877, 5.045, 22.526], [10.274, 6.795, 24.531], [2.747, 1.99, 16.106], [7.832, 6.799, 24.481], [9.438, 5.292, 18.723], [6.467, 3.293, 23.006], [8.252, 1.378, 20.342], [1.217, 3.299, 23.007], [1.962, 10.286, 20.816], [3.902, 6.698, 20.713], [7.878, 1.548, 22.524], [6.64, 10.297, 20.746], [7.835, 3.296, 24.482], [2.769, 5.007, 20.439], [3.876, 8.542, 24.104], [9.126, 8.546, 24.109], [8.156, 5.059, 20.403], [6.463, 6.792, 23.006], [9.13, 5.045, 24.11], [2.582, 6.798, 24.474], [3.881, 1.542, 24.106], [1.381, 6.75, 20.85], [4.67, 2.47, 15.812], [6.465, 10.294, 23.005], [0.098, 8.548, 22.719], [9.146, 3.21, 20.322], [9.316, 1.311, 18.261], [6.951, 4.818, 14.974], [6.671, 6.729, 20.894], [9.13, 1.548, 24.11], [2.748, 8.432, 20.437], [0.1, 1.551, 22.719], [2.627, 5.042, 22.521], [1.212, 6.796, 23.002], [6.889, 1.856, 18.892], [8.643, 10.354, 16.102], [0.098, 5.047, 22.717], [2.924, 5.571, 13.606], [3.413, 8.124, 14.439], [1.658, 5.394, 18.556], [8.565, 3.322, 16.83], [2.404, 1.272, 12.73], [1.569, 1.541, 18.726], [4.758, 3.558, 14.095], [0.701, 10.145, 17.726], [6.199, 8.77, 15.739], [6.988, 2.043, 15.05], [6.661, 3.503, 20.889], [0.094, 3.295, 18.412], [9.609, 8.317, 18.091], [4.445, 9.327, 15.559], [7.784, 1.252, 16.987], [8.024, 6.502, 16.608], [7.398, 4.776, 16.857], [7.154, 3.34, 13.792], [3.503, 4.322, 16.318], [4.463, 6.955, 17.311], [4.537, 8.808, 19.59], [4.175, 0.51, 14.699], [3.012, 5.812, 17.109], [4.186, 4.995, 18.88], [2.073, 1.078, 14.614], [4.338, 1.446, 19.256]]}, "structure_after_r2SCAN": {"cell_angstrom": [10.5, 10.5, 30.0], "elements": "O O O O O Si Si Si Si O Si Si O O O O O O O O Si Si O O Si Si O O O O Si O O Si Si O O Si O O Si Si Si Si O Si O O O O O O Si Si O O O Si O O O O O Si O O O O O Si O O Hf O Hf Hf Hf Hf O O O O O O O O O O O Hf O O O O O O O O O O O O O O Hf Hf Hf O O O O O Hf Hf Hf O O O O O Hf Hf Hf Hf Hf Hf O Hf O Hf Hf O O O O O Hf Hf O O Hf O O O O O O O O O O La O O O La O Nb Nb O Nb Nb O O O O Nb O Nb O", "tags": "01101001111001001110010101100011110000111111101110000111000000000011100122111121112121122122212112121221121221212121121212212222112211112122211211111111111111111111111111", "positions_angstrom": [[1.5, 6.109, 8.8], [9.966, 1.165, 12.504], [9.47, 9.219, 12.074], [9.453, 1.032, 5.473], [9.019, 6.64, 11.984], [4.208, 8.184, 6.478], [9.647, 2.476, 6.268], [8.248, 5.93, 10.731], [10.191, 7.799, 11.865], [3.283, 9.243, 10.372], [6.972, 3.758, 9.564], [3.072, 6.487, 8.666], [7.533, 4.379, 8.169], [8.744, 3.481, 13.202], [8.498, 3.562, 5.854], [2.8, 2.696, 7.792], [2.182, 1.806, 10.04], [0.415, 2.66, 14.345], [1.571, 6.778, 15.471], [9.347, 2.106, 7.831], [7.524, 4.675, 6.582], [10.157, 2.712, 12.899], [7.769, 8.031, 7.911], [0.586, 3.328, 11.721], [6.704, 9.218, 7.941], [0.091, 6.798, 9.117], [6.767, 6.599, 10.486], [3.265, 4.152, 5.707], [8.193, 6.123, 6.198], [9.105, 8.671, 5.671], [2.052, 2.594, 11.418], [6.06, 2.665, 12.156], [9.364, 0.455, 9.962], [6.4, 1.391, 11.176], [9.963, 10.041, 5.984], [0.976, 9.902, 5.465], [5.645, 8.907, 6.756], [2.952, 1.328, 8.656], [5.185, 0.39, 11.24], [3.115, 3.811, 11.634], [5.309, 5.823, 10.556], [2.071, 7.148, 13.937], [9.122, 0.191, 11.531], [3.823, 4.713, 12.764], [9.352, 5.871, 9.566], [2.338, 2.895, 6.235], [7.606, 0.573, 11.861], [3.922, 6.494, 10.093], [5.511, 4.397, 9.804], [3.351, 7.867, 7.831], [0.69, 3.065, 6.103], [9.98, 10.101, 7.606], [4.397, 5.188, 6.346], [4.579, 9.974, 9.987], [5.884, 9.164, 9.344], [5.145, 5.45, 12.163], [5.934, 4.643, 6.142], [2.359, 10.478, 6.08], [3.961, 5.355, 7.914], [3.424, 9.337, 5.658], [2.252, 0.192, 7.712], [2.692, 1.472, 5.485], [4.458, 0.77, 8.92], [8.807, 7.499, 6.804], [10.143, 7.243, 7.668], [4.354, 6.725, 5.731], [0.299, 7.807, 10.368], [7.876, 4.34, 10.841], [6.912, 2.155, 9.804], [9.003, 0.622, 8.388], [7.481, 0.161, 7.958], [0.816, 7.547, 13.012], [3.404, 5.402, 23.817], [4.554, 3.651, 24.242], [7.614, 8.996, 20.063], [5.018, 3.638, 19.043], [-0.308, 7.204, 18.898], [7.49, 8.848, 16.698], [9.804, 3.66, 24.246], [1.235, 8.573, 18.456], [3.497, 3.69, 20.44], [3.696, 9.942, 16.988], [2.112, 3.658, 24.193], [1.022, 10.343, 15.251], [4.875, 5.402, 22.428], [0.977, 3.715, 20.487], [8.771, 7.3, 20.347], [4.874, 8.904, 22.426], [9.801, 10.659, 24.241], [5.084, 10.705, 18.472], [7.359, 10.658, 24.191], [7.401, 8.907, 22.234], [4.875, 1.905, 22.423], [6.342, 5.467, 18.542], [2.109, 10.655, 24.188], [7.059, 10.457, 17.958], [5.473, 1.222, 16.616], [2.153, 1.91, 22.233], [8.862, 10.519, 20.27], [2.152, 8.909, 22.229], [5.472, 3.866, 16.896], [4.551, 10.654, 24.238], [4.549, 7.152, 24.241], [6.439, 8.304, 18.373], [4.898, 7.14, 19.005], [0.74, 10.66, 22.715], [2.219, 2.037, 20.094], [7.402, 5.406, 22.236], [9.8, 7.156, 24.242], [2.494, 2.158, 15.974], [7.357, 7.16, 24.192], [8.974, 5.653, 18.439], [5.993, 3.654, 22.716], [7.848, 1.731, 20.101], [0.743, 3.66, 22.718], [1.513, 10.637, 20.515], [3.439, 7.036, 20.425], [7.404, 1.91, 22.235], [6.218, 10.636, 20.469], [7.361, 3.658, 24.193], [2.337, 5.34, 20.161], [3.402, 8.903, 23.814], [8.652, 8.907, 23.819], [7.701, 5.425, 20.13], [5.989, 7.154, 22.717], [8.655, 5.406, 23.82], [2.108, 7.159, 24.184], [3.407, 1.904, 23.817], [0.925, 7.095, 20.577], [4.372, 2.714, 15.605], [5.99, 10.655, 22.716], [-0.376, 8.909, 22.429], [8.699, 3.596, 20.1], [8.935, 1.662, 18.118], [6.668, 5.045, 14.753], [6.221, 7.105, 20.605], [8.656, 1.909, 23.82], [2.299, 8.781, 20.148], [-0.375, 1.913, 22.43], [2.153, 5.404, 22.231], [0.738, 7.158, 22.713], [6.506, 2.202, 18.651], [8.391, 10.696, 15.965], [-0.377, 5.408, 22.427], [2.812, 5.819, 13.375], [3.147, 8.349, 14.221], [1.24, 5.717, 18.283], [8.226, 3.631, 16.634], [2.226, 1.531, 12.642], [1.182, 1.912, 18.435], [4.485, 3.727, 13.902], [0.21, 10.502, 17.505], [5.969, 9.075, 15.375], [6.742, 2.317, 14.852], [6.199, 3.873, 20.615], [-0.319, 3.653, 18.218], [9.116, 8.679, 18.017], [4.191, 9.556, 15.283], [7.437, 1.608, 16.773], [7.687, 6.848, 16.348], [7.071, 5.119, 16.614], [6.899, 3.568, 13.533], [3.154, 4.528, 16.087], [4.1, 7.213, 17.002], [4.097, 9.151, 19.373], [3.896, 0.736, 14.495], [2.665, 6.031, 16.857], [3.766, 5.32, 18.622], [1.794, 1.291, 14.479], [3.951, 1.759, 18.993]]}, "run_times": ["melt and quench of 2 cells with the learned potential PET-MAD, 64 runs (170 atoms): 2,543 to 5,488 s each on 4 vCPUs (AMD EPYC, Intel Xeon).", "r²SCAN relaxation, 128 runs (170 atoms): 110 to 845 s each on 16 vCPUs (AMD EPYC, Intel Xeon).", "HSE06 single point, 4 runs (170 atoms): 463 to 545 s each on 16 vCPUs (AMD EPYC)."]}